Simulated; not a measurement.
{"formula": "Mg3MnO2(BO3)2", "space_group": "C2/m", "property": "magnetic ordering temperature, exchange couplings and magnons", "method": {"name": "r²SCAN+U (U = 1.7 eV on Mn) fit to collinear orders' energies, with a classical Monte Carlo", "program": "The DFT code and UppASD 6.0.2", "known_error": "On oxides and fluorides with a U it was mostly too low, and came within a quarter of the measured ordering temperature for 7 of 9 in our first test but only 1 of 11 in a second, where it gave 0.1 to 2 times the measured one, and it was far too high for a ferromagnetic iodide."}, "notes": ["These values belong to the calculated collinear order, which may well not be the real one, and another order would have others.", "The couplings are from the energies of collinear orders, with the relaxed crystal held. 16 runs were made, in cells of up to 56 atoms. The k-meshes have 64 to 144 points.", "The Curie–Weiss temperature is much rougher than an ordering temperature, and can have the wrong sign where couplings compete.", "A coupling's neighbours are the number of such pairs that an atom of its first site has, on average.", "With the same couplings, quantum spins S would have mean-field and Curie–Weiss temperatures (S + 1)/S times as large as these classical ones.", "With a U the couplings and magnons may still be too strong. Classical spins order too low, which can hide that in the temperature.", "The remaining notes are on the crystal's structure and ground state.", "In our tests on oxides, the gap in r²SCAN with a U missed measured ones by 0.5 eV on average, and was about as often too wide as too narrow.", "r²SCAN+U can choose the wrong magnetic order, or give one to a crystal that really has none."], "caution": "Some of these results are doubtful; see the notes after them.", "structure": {"cell": {"a": 16.804, "b": 3.001, "c": 5.189, "beta": 90.85}, "sites": [["Mg", "2a", 0, 0, 0], ["Mg", "4i", 0.1839, 0, 0.3351], ["Mn", "2d", 0, 0.5, 0.5], ["B", "4i", 0.352, 0, 0.1626], ["O", "4i", 0.0567, 0, 0.3537], ["O", "4i", 0.3088, 0, 0.3815], ["O", "4i", 0.3244, 0, 0.92], ["O", "4i", 0.4376, 0, 0.1851]], "relaxed_in": "r²SCAN+U (U = 1.7 eV on Mn)", "starting_structure": "a guess, made by putting other elements into another crystal's structure, and relaxing or resizing it with learned potentials"}, "values": {"curie_temperature_K": 11, "mean_field_temperature_K": 68, "curie_weiss_temperature_K": 68, "model_keeps_the_order": true, "magnon_bandwidth_meV": 26, "mean_spins_with_what_they_induce_μB": {"Mn": 3.0}, "chief_couplings": [{"pair": "Mn–Mn", "distance_Å": 3.0, "neighbours": 2, "J_meV": 9.4}, {"pair": "Mn–Mn", "distance_Å": 5.19, "neighbours": 2, "J_meV": -0.06}, {"pair": "Mn–Mn", "distance_Å": 6.0, "neighbours": 2, "J_meV": -1.0}, {"pair": "Mn–Mn", "distance_Å": 6.0, "neighbours": 4, "J_meV": 0.21}]}, "ground_state": {"method": "r²SCAN+U", "program": "dft", "energy_above_hull_meV_per_atom": 0, "magnetic_order": "ferromagnetic", "kind_of_order_is_decided_in_this_method": false}, "notes_on_the_results": {"notes": ["They are fitted to E = −Σ J e·e over pairs of unit vectors, so a positive J favours parallel spins. There are 5 couplings, out to 8.5 Å, which take in those of longer bonds. Of the couplings, 1 is too small to tell from none, and taken as none. The fit misses the energies by 0.01 meV per spin, where those energies span 20 meV per spin.", "All of one atom's couplings add up to: Mn +17.5 meV.", "In the model this order is stable against every small turn, so no spiral, canting or other order lies lower.", "In one direction its order has next to no stiffness, since its layers or chains are hardly coupled or since couplings cancel, and a lone layer or chain of such spins never quite orders. So the Monte Carlo's figure is only an estimate: the temperature at which the order spreads across the finite sample that was simulated, or across one of its layers. Whether and where the real crystal orders would depend on its anisotropy and on quantum fluctuations, which are left out.", "The magnons are from linear spin-wave theory without anisotropy, and some spins twist almost freely, at least in one direction, so no stiffness is given for the long waves.", "The remaining notes are on the crystal's structure and ground state.", "The magnetic order is undecided, since the lowest states are too close to rank with confidence.", "The gap depends on the order: in r²SCAN+U and on the same k-points, another state, with opposed spins and no net moment, has a gap that is 0.05 eV wider."]}, "run_times": {"this_property": ["r²SCAN+U single point, 14 runs (spin-polarised): from 47 s (28 atoms, 120 k-points) to 4.0 min (42 atoms, 90 k-points) on 4 vCPUs (Intel Xeon), summing to 25 min.", "r²SCAN+U single point, 2 runs (56 atoms, 64 k-points, spin-polarised): 80 s to 2.4 min each on 16 vCPUs (Intel Xeon).", "UppASD, classical Heisenberg Monte Carlo temperature scan with the model's ground state and spin waves, 2 runs (1 spin and 5 couplings per cell, supercells of some thousands of spins): 22 s to 2.2 min each on 16 vCPUs (AMD EPYC).", "Together these used 3.4 vCPU-hours."]}}